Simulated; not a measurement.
{"material": "5 layers of BN, stacked as Ab Bc Cb Ac Ca", "series": ["5 layers of BN: the stacking changes"], "method": "Plane-wave PAW DFT in VASP, with static nuclei and a dipole correction, for a free-standing stack. It's relaxed in r²SCAN+rVV10 at 550 eV and 15×15 k-points, and again in each of rev-vdW-DF2, optB86b-vdW and LDA, on that method's own lattice. The lattice is the lone layer's. HSE06-D3(BJ) gives single points on the r²SCAN+rVV10 structures, at 450 eV and 12×12 k-points. Levels are generalised Kohn–Sham ones, on the mesh and the lines of symmetry, or for HSE06 on its mesh and at the main method's edges and valleys. Spin–orbit coupling is left out unless it's named, and starts with spin were tried in r²SCAN+rVV10. Each layer's type of structure is assumed, and it may never have been made in that form. The stacking is chosen, and keeps its threefold symmetry. It needn't be the lowest. The FFT grids are set by hand, so that compared runs share them, and VASP warns wherever one is under its accurate size.", "definitions": "A stacking's letters are its planes' sites from the bottom, with capitals for the anions and a space between layers. Two layers are parallel if the sites run the same way from the first plane of each to its second. The binding energy is against the layers alone on the same lattice, per area of one interface, and a spacing is between the facing planes of atoms. The potential's step is the electrostatic potential in the vacuum above less that below, and so is positive where the dipole points up. An electron's vacuum level is that much higher below than above. The polarisation is the dipole per area, which is ε₀ times the step. The moved electrons are those that cross the middle of a gap as the layers are put together.", "known_errors": ["Against measurements, r²SCAN+rVV10's mean absolute error, as a share of their mean, is 16% for the steps of BN's and four dichalcogenides' parallel stacks of 2 to 6 layers (chiefly Wang et al., arXiv:2108.07659, and Cao et al., arXiv:2407.20303; 14 values, mostly too low; 18% in changes between like cases, with 13 of 16 the right way; mark met); 0.3% for hexagonal layers' lattice constants, against their bulk crystals' (11 values, mostly too high; 2.2% in changes between like cases, with 53 of 53 the right way; mark met); 1.6% for the distances between layers' middles, against their bulk crystals' (13 values, mostly too high; 3.4% in changes between like cases, with 67 of 67 the right way; mark met). The marks are our own, and were set beforehand.", "r²SCAN+rVV10's steps are 10% off measured ones in bilayers and 20% in thicker stacks, for BN and dichalcogenides. It puts MoS₂'s above those of WS₂, MoSe₂ and WSe₂, where the one study of all four puts it lowest.", "The LDA has no long-range dispersion. Its binding energies in an early sample of bilayers differ from r²SCAN+rVV10's by 34% (144 cases, mostly below, and 50% at worst).", "Band edges and gaps weren't checked against measurements. These methods' gaps, HSE06's included, are usually under a free layer's quasiparticle gap."], "layers": [{"layer": "BN", "structure": "a flat honeycomb", "r²SCAN+rVV10": {"own_lattice_constant_A": 2.498, "strain_percent": 0.0, "size_of_its_own_step_V": 0.0}}], "each_layer_against_the_one_below": ["parallel", "antiparallel", "parallel", "antiparallel"], "lattice_constant_A": {"r²SCAN+rVV10": 2.498, "rev-vdW-DF2": 2.509, "optB86b-vdW": 2.51, "LDA": 2.489}, "binding_energy_meV_per_A2": {"r²SCAN+rVV10": 21.42, "LDA": 10.14}, "spacings_from_the_bottom_A": {"r²SCAN+rVV10": [3.278, 3.276, 3.262, 3.285], "rev-vdW-DF2": [3.273, 3.279, 3.26, 3.284], "optB86b-vdW": [3.259, 3.267, 3.248, 3.271], "LDA": [3.227, 3.26, 3.229, 3.247]}, "potential's_step_mV": {"r²SCAN+rVV10": -5.2, "rev-vdW-DF2": -4.6, "optB86b-vdW": -4.1, "LDA": 0.2, "HSE06-D3(BJ)": -5.2}, "methods_agree_on_its_sign": "too small to tell in some", "polarisation_pC_per_m": {"r²SCAN+rVV10": -0.046, "rev-vdW-DF2": -0.041, "optB86b-vdW": -0.036, "LDA": 0.002, "HSE06-D3(BJ)": -0.046}, "rise_of_the_mean_potential_at_the_atoms_from_each_layer_to_the_next_mV": {"r²SCAN+rVV10": [142.2, 1.8, -122.3, -27.0], "rev-vdW-DF2": [160.9, 1.5, -137.7, -30.6], "rev-vdW-DF2 with spin–orbit coupling": [160.9, 1.5, -137.7, -30.6], "optB86b-vdW": [161.0, 1.1, -141.7, -25.9], "LDA": [161.3, 0.1, -143.3, -19.6], "HSE06": [132.1, 0.9, -115.9, -22.4]}, "electrons_moved_up_across_each_gap_1e12_per_cm2": {"r²SCAN+rVV10": [-3.29, -0.01, 3.25, 0.15]}, "gap_eV": {"r²SCAN+rVV10": 4.727, "rev-vdW-DF2": 4.098, "rev-vdW-DF2 with spin–orbit coupling": 4.098, "optB86b-vdW": 4.11, "LDA": 3.969, "HSE06": 5.467}, "valence_and_conduction_edges_against_the_vacuum_above_eV": {"r²SCAN+rVV10": [-6.095, -1.368], "rev-vdW-DF2": [-6.04, -1.942], "rev-vdW-DF2 with spin–orbit coupling": [-6.04, -1.942], "optB86b-vdW": [-6.009, -1.899], "LDA": [-6.134, -2.165], "HSE06": [-6.625, -1.158]}, "their_places": {"r²SCAN+rVV10": ["0.95 of the way from Γ to K, with 0%, 0%, 1%, 38% and 61% on the layers from the bottom", "M, with 8%, 36%, 38%, 15% and 2% on the layers from the bottom"], "rev-vdW-DF2 with spin–orbit coupling": ["0.95 of the way from Γ to K, with 0%, 0%, 0%, 37% and 63% on the layers from the bottom", "M, with 8%, 37%, 39%, 14% and 2% on the layers from the bottom"], "HSE06": ["0.95 of the way from Γ to K, with 0%, 0%, 1%, 38% and 61% on the layers from the bottom", "M, with 9%, 36%, 38%, 15% and 3% on the layers from the bottom"]}, "r²SCAN+rVV10_structure": {"cell_A": [[2.1632, -1.2489, 0.0], [2.1632, 1.2489, 0.0], [0.0, 0.0, 27.0]], "fractional_positions": {"N": "0.0000 0.0000 0.2574; 0.3333 0.3333 0.3788; 0.6667 0.6667 0.5002; 0.0000 0.0000 0.6210; 0.6667 0.6667 0.7427", "B": "0.3333 0.3333 0.2574; 0.6667 0.6667 0.3788; 0.3333 0.3333 0.5001; 0.6667 0.6667 0.6210; 0.0000 0.0000 0.7426"}}, "run_times": ["r²SCAN+rVV10 relaxation in VASP, 3 runs (2 atoms): 38 to 86 s each on 8 vCPUs (AMD EPYC).", "r²SCAN+rVV10 relaxation in VASP (10 atoms): 490 s on 16 vCPUs (AMD EPYC).", "r²SCAN+rVV10 single point and bands in VASP (10 atoms): 217 s on 32 vCPUs (AMD EPYC).", "rev-vdW-DF2 relaxation in VASP, 3 runs (2 to 10 atoms): 40 to 653 s each on 8 vCPUs (AMD EPYC, Intel Xeon).", "rev-vdW-DF2 single point and bands in VASP (10 atoms): 141 s on 16 vCPUs (AMD EPYC).", "rev-vdW-DF2 single point and bands with spin–orbit coupling in VASP (10 atoms): 352 s on 32 vCPUs (AMD EPYC).", "optB86b-vdW relaxation in VASP, 3 runs (2 to 10 atoms): 53 to 452 s each on 8 vCPUs (AMD EPYC, Intel Xeon).", "optB86b-vdW single point and bands in VASP (10 atoms): 115 s on 16 vCPUs (Intel Xeon).", "LDA relaxation in VASP, 3 runs (2 to 10 atoms): 17 to 233 s each on 8 vCPUs (AMD EPYC, Intel Xeon).", "LDA single point and bands in VASP (10 atoms): 65 s on 16 vCPUs (Intel Xeon).", "r²SCAN+rVV10 single points with spin in VASP (10 atoms): 454 s on 16 vCPUs (Intel Xeon).", "r²SCAN+rVV10 single points of the layers, together and alone, in VASP (10 atoms): 531 s on 16 vCPUs (Intel Xeon).", "HSE06-D3(BJ) single point in VASP (10 atoms): 430 s on 32 vCPUs (AMD EPYC)."]}